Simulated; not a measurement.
{"property": "core-level binding energies and their shifts (XPS)", "surface": "amorphous HfO₂ with 6.7 OH per nm²", "species": "H2Se (hydrogen selenide), adsorbed whole. Its Se is bonded to 1 Hf of the surface.", "structure_from": "r²SCAN+rVV10 in our DFT code relaxed it, after a search with a learned potential. It's the lowest structure found in which the adsorbate stays whole, and its reactions, which may lead lower, weren't searched for. In that functional it lies at -0.63 eV from the clean slab and the free adsorbate.", "series": ["Core levels after adsorption of the hydrides of Ge, As, Se and Br on amorphous HfO₂ with 6.7 OH per nm², changing the element", "Core levels after adsorption of the hydrides of group 16 on amorphous HfO₂ with 6.7 OH per nm², changing the element", "Core levels after adsorption of H2Se on hydroxylated amorphous oxides, changing the oxide"], "slab": "The slab was cut from a glass that the learned potential PET-MAD-S 1.6 quenched from the melt, and that r²SCAN+rVV10 relaxed to zero stress. Its lower part is held, and carries three split water molecules. That potential placed the water, and annealed the slab, and r²SCAN+rVV10 then chose among several forms. Here its cell has 63 O, 28 Hf, 16 H and Se in all, on 1.19 nm², which makes 0.84 of the added species per nm². This is one patch of 1.2 nm² of one glass, whose sites differ from each other and from other patches'.", "definition": "A binding energy is the energy that takes one electron out of that atom's core shell, with the other electrons relaxed and the nuclei held, as in the main line of an X-ray photoelectron spectrum (XPS). It counts from the clean face's vacuum level, with the substrate's own lines held where they are on the clean face, as spectra are aligned in practice. A measured spectrum counts from the sample's Fermi level, and so lies several eV lower, so it's the distances between the lines here, the substrate's included, that compare with one. A shift is this line less the other, so that a positive one is a higher binding energy. Its initial-state part is the change in the depth of the shell's Kohn–Sham level without a hole, and its final-state part is the rest, which is negative where the hole is better screened. Satellites, multiplets and vibrations are left out.", "method": "Plane-wave PAW DFT in VASP 6.6.1, in r²SCAN, HSE06 and PBEsol, all on that one structure, with a cutoff of 450 eV, real-space projectors, Gaussian smearing of 0.05 eV, the Γ point, and the Coulomb kernel cut off across the vacuum. The PAW files are O, Hf_sv_GW, H and Se_GW. Each energy is the difference of two self-consistent total energies, with and without the hole (ΔSCF). The hole is spherical and has no spin, and the rest of the core is frozen. The runs have no spin. The electron leaves the slab. Our own classical correction turns the thin slab, with a hole in every cell, into a thick solid with one hole. It treats the hole as a charge in a layered dielectric (after Komsa and Pasquarello, Phys. Rev. Lett. 110, 095505, 2013), whose permittivity is the slab's own answer to a field in r²SCAN. With a hole the bands' fillings are held, with few or no empty bands, so VASP's warnings of too few bands and of their order are expected. The energy is minimised until a step gains under 3 meV, or for at most 16 steps (twice, if those still gain over 30), in PBEsol from the ground state's orbitals, and then in each other functional from the last one's. That aims at the state which grows out of the ground state, though where the hole pulls an empty level down, electrons can drift into it. Charges are Bader's, from critic2, and count the hole's own. They're only a rough guide to a shift, since a hole makes its atom's basin swell, and the border between two atoms of one element moves easily. So a species' gain of Bader electrons overstates what the hole draws from the slab, most of all where its atom is bonded to the surface. A bond here is a distance within about 0.4 Å of the sum of two covalent radii.", "scale": "The calculation gives only differences, so each functional is made to match one measured line of each element, which no shift depends on: Se 3d5/2 at 53.1 eV from the Fermi level in 2H-NbSe₂ (as given by Merentsov et al., 2023), with HSE06 made to match r²SCAN on H2Se gas instead; Hf 4f7/2 at 14.2 eV from the Fermi level in hafnium (as given by the X-Ray Data Booklet), with HSE06 made to match r²SCAN on HfCl4 gas instead; O 1s at 539.9 eV in H2O gas (as given by Ozaki et al., 2016). ", "known_errors": "Our lab check was on OH, water and small molecules on oxides, half of them on TiO₂. r²SCAN missed 14 measured shifts between two lines of one element in one sample by 0.30 eV on average, or 11% of their mean size (HSE06 by 0.31 eV and PBEsol by 0.29 eV), and by 1.1 at most, and had the right sign in 14 of the 14 of 0.2 eV or more. It missed 4 distances between lines of unlike elements by 0.34 eV on average, or 0.16% (HSE06 by 0.26 eV and PBEsol by 0.53 eV), and by 0.5 at most. That met our own marks. It had no case like this one, with such a species on this sort of substrate, so these values' errors may be larger. A transition metal's own line in a compound is less sure: r²SCAN missed 6 measured shifts of Ti, Cr, Fe and Co between gases by 0.45 eV on average, or 18% (HSE06 by 0.30 eV). The scale of Se and Hf is set in a metallic crystal, and carries over to other materials less well. On such scales r²SCAN's binding energies of gases were off from measurements by -0.1 to +0.1 eV for Sn, -1.2 to -0.3 eV for Ti, -1.1 to -0.3 eV for Cr, +0.3 to +0.4 eV for Fe and +0.2 to +0.9 eV for Co (at most 0.3%), and no other element was tested. A distance between such a line and another element's has that error too, and shifts between like compounds should be surer. On the molecules by which we chose the PAW files, r²SCAN's shifts differed on average from those of all-electron PySCF, whose whole core relaxes, by 0.03 eV for Se (2%; 2 molecules; 0.03 eV in the final-state part alone), 0.04 eV for Hf (2%; 3 molecules; 0.25 eV in the final-state part alone) and 0.03 eV for O (2%; 8 molecules; 0.05 eV in the final-state part alone). In tests on a few insulators and semiconductors, a line moved by 0.03 eV on average and 0.16 at most with the holes twice as far apart, at the same coverage (21 holes, in PBEsol); by 0.03 eV on average and 0.10 at most with a thicker slab (9 holes, in PBEsol); by 0.01 eV on average and 0.08 at most with a finer k-mesh (15 holes, in PBEsol); by 0.03 eV on average and 0.13 at most with a cutoff of 600 eV and exact projectors (9 holes, in r²SCAN). Between our thin slabs of one compound, the distance of the substrate's own lines from each other varies by up to about 0.4 eV (0.7 in SrTiO₃). No shift of a surface species from a free molecule was checked against measurements, and such a one also has the error of the face's vacuum level. The lines are for this coverage, and include the field of the species in the other cells. In three PBEsol tests outside metals, a quarter of the coverage moved a line by 0.14 to 0.37 eV, or 14 to 27% of the species' change to the vacuum level. A line also depends on its structure: bonds 0.02 Å shorter moved one molecule's Hf 4f by 0.22 eV.", "substrate": {"about": "Its own lines are of a hole on one atom near the clean slab's middle, which is only 6 Å under its outermost atoms, moved by their initial-state shifts to the mean of that element's atoms there.", "binding_energy_eV": {"Hf 4f7/2": {"r²SCAN": 20.53, "HSE06": 20.5, "PBEsol": 20.19}, "O 1s": {"r²SCAN": 534.35, "HSE06": 534.35, "PBEsol": 534.51}}, "standard_deviation_of_those_atoms'_levels_in_r²SCAN_eV": {"Hf": 0.2, "O": 0.3}, "electronic_permittivity_in_the_slab's_middle_in_r²SCAN": 4.4, "change_of_the_vacuum_level_from_the_clean_face's_in_r²SCAN_eV": 0.01}, "lines": [{"line": "Se 3d5/2", "atom": "Se1", "which_is": "Se in H2Se, bonded to 2 H, and to Hf of the surface", "atoms_like_it_with_itself": 1, "bond_lengths_ang": {"H": [1.47, 1.48], "surface Hf": [3.19]}, "height_over_the_clean_face's_outermost_heavy_atom_ang": -0.9, "binding_energy_eV": {"r²SCAN": 61.01, "HSE06": 61.08, "PBEsol": 60.63}, "shifts": [{"from": "free H2Se's Se bonded to 2 H", "eV": {"r²SCAN": -1.46, "HSE06": -1.4, "PBEsol": -1.59}, "initial-state_part_in_r²SCAN_eV": 0.28, "final-state_part_in_r²SCAN_eV": -1.74}], "in_r²SCAN": {"bader_charge_without_and_with_the_hole_e": [0.1, 0.21], "species'_gain_of_bader_electrons_with_the_hole": 0.2, "correction_for_the_hole's_images_already_included_eV": 2.62}}, {"line": "Hf 4f7/2", "atom": "Hf2", "which_is": "surface Hf bonded to 6 O, and to Se of the species", "atoms_like_it_with_itself": 1, "bond_lengths_ang": {"O": [1.98, 2.06, 2.07, 2.11, 2.21, 2.26], "species Se": [3.19]}, "height_over_the_clean_face's_outermost_heavy_atom_ang": -3.3, "binding_energy_eV": {"r²SCAN": 20.76, "HSE06": 20.74, "PBEsol": 20.39}, "shifts": [{"from": "the substrate's own line", "eV": {"r²SCAN": 0.23, "HSE06": 0.25, "PBEsol": 0.2}, "initial-state_part_in_r²SCAN_eV": 0.18, "final-state_part_in_r²SCAN_eV": 0.05}], "in_r²SCAN": {"bader_charge_without_and_with_the_hole_e": [2.59, 2.72], "correction_for_the_hole's_images_already_included_eV": 2.36}}], "agreement_of_the_functionals": {"shifts_whose_sign_they_agree_on": 2, "shifts_whose_sign_they_disagree_on": 0, "their_mean_span": "0.12 eV, or 14% of the shifts' mean size"}, "clean_face's_top_atoms'_binding_energies_in_r²SCAN_eV": ["Hf bonded to 6 O, 3.3 Å deep: 20.79", "Hf bonded to 7 O, 3.3 Å deep: 20.74"], "structure": {"about": "In Å, with z along the outward normal. The atoms with lines are numbered, and the rest of the species and the slab's nearest atoms follow.", "cell_ang": [[11.045, 0.0, 0.0], [-0.301, 10.819, 0.0], [0.0, 0.0, 23.0]], "atoms": ["Se1 0.00 0.00 0.00", "Hf2 -0.77 -1.99 -2.36", "H 1.46 0.07 -0.13", "H -0.19 1.12 -0.94", "O -1.71 -2.51 -4.03", "O 0.15 -0.44 -3.36", "O 1.25 -2.45 -2.18", "O -2.24 -2.33 -0.90", "O -2.14 -0.27 -2.46", "O -0.41 2.51 -2.71", "O -0.45 -4.21 -2.70", "H -2.34 -3.27 -0.65", "Hf -1.22 0.97 -3.96", "Hf 2.09 -1.09 -3.58", "H -7.02 2.02 0.07", "Hf 1.53 3.00 -2.98", "Hf -1.02 -4.26 -4.80", "Hf -3.78 -0.84 -1.48", "O -2.81 3.15 -1.71", "O 2.27 1.00 -3.32", "Hf 1.76 -4.38 -2.81", "O -6.35 1.43 -0.31", "O 3.91 -0.92 -2.48", "H -3.35 0.63 0.96", "H -2.89 2.71 -2.63", "O 1.28 -1.99 -5.31", "O -1.85 -0.34 -5.35", "O -4.29 -1.98 -3.04"]}, "run_times": ["the ground state of a slab in VASP, in PBEsol and then r²SCAN and then HSE06, with its answer to a field (108 atoms): 1,780 s on 16 vCPUs (AMD EPYC).", "a core hole of a slab in VASP, in PBEsol and then r²SCAN and then HSE06, 2 runs (108 atoms): 949 to 1,075 s each on 16 vCPUs (AMD EPYC, Intel Xeon)."]}